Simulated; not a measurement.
{"formula": "La6Ge2SiSe3", "space_group": "C2/m", "property": "Bader charges", "method": {"name": "r²SCAN+rVV10, with Bader's analysis of the density", "program": "our DFT code", "known_error": "In our tests on over 100 crystals, our DFT code's and VASP's mean charges of an element differed by 0.01 e in the median, and by about 0.3 e at most, in perchlorates, where our DFT code's match a calculation with all the electrons."}, "notes": ["A Bader charge is not an oxidation state: in a salt it's usually smaller, and in an alloy it also counts how the atoms share the space.", "Our own script averages the atoms' charges, and gives any maximum of the density on a bond between two like atoms of a non-metal or metalloid to those atoms.", "Electrons between the atoms, as in an electride, count as an atom's unless the density has a maximum there."], "caution": "The crystal's structure or ground state is in some doubt; see the notes after the results.", "values": {"mean_charges_e": {"La": 1.6, "Ge": -1.82, "Si": -1.84, "Se": -1.37}, "mean_basin_volumes_Å3": {"La": 23.8, "Ge": 36.4, "Si": 36.3, "Se": 34.9}}, "structure": {"cell": {"a": 19.105, "b": 4.376, "c": 8.768, "beta": 103.39}, "sites": [["La", "4i", 0.164, 0, 0.0885], ["La", "4i", 0.1688, 0, 0.5777], ["La", "4i", 0.4978, 0, 0.7563], ["Ge", "4i", 0.3334, 0, 0.6668], ["Si", "2a", 0, 0, 0], ["Se", "2c", 0, 0, 0.5], ["Se", "4i", 0.3333, 0, 0.1667]], "relaxed_in": "r²SCAN+rVV10", "starting_structure": "a calculated one from the Alexandria database"}, "ground_state": {"method": "r²SCAN+rVV10", "program": "our DFT code", "energy_above_hull_meV_per_atom": 35, "magnetic_order": "none"}, "notes_on_the_results": {"notes": ["The remaining notes are on the crystal's structure and ground state.", "The ground state's bands, in r²SCAN+rVV10, touch or overlap only slightly, and that functional can close a real gap."]}, "run_times": {"this_property": ["Our DFT code, r²SCAN+rVV10 single point with Bader charges (12 atoms, 288 k-points): 44 s on 16 vCPUs (Intel Xeon)."]}}